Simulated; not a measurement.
{"formula": "URu6P4", "space_group": "P-6m2", "property": "optical response and colour of a metal", "method": {"name": "r²SCAN", "program": "dft", "known_error": "In our tests on 21 metals, its reflectance near 633 nm missed the measured one by 4 percentage points in the median, but by 19 to 28 in copper, TiN and AuAl₂, and in an earlier test by 38 in VN."}, "notes": ["The spectrum is that of independent particles, without local fields or spin–orbit coupling. The free electrons' damping isn't calculated, but taken as 0.1 eV. The transitions between bands are smeared by 0.1 eV, and their lifetimes, which would smooth peaks and dips, are left out.", "A reflectance is a flat surface's at normal incidence, and the colour is that of its mirror reflection in daylight. They and ε are means over polarisations. The film is free-standing and has that mean ε, and the sunlight is AM1.5G. The sphere is far smaller than the wavelength, and a value for a range is a mean over photon energy.", "These are the figures of the magnetic order that is given, and can change much with that order. The plasma energy and colour can be far off if the moments are false. Correlation, which makes the electrons of a narrow f band heavier, is left out, so the real plasma energies are probably lower. r²SCAN misplaces the f levels of uranium, so the transitions from or to them are unreliable.", "The lowest plasmon is taken as the first energy at which ε₁ rises through zero with an ε₂ under 2, or under 5 if that zero is sharp. The strongest peak of energy loss can lie far higher. Over 8 eV ε₁ often grazes zero, so the plasmon can be many eV wide, and another zero could have counted. Its energy hasn't been tested against measurement.", "The remaining notes are on the crystal's structure and ground state.", "A partly filled 5f shell has several states in r²SCAN, and a calculation can end in one that is up to 0.1 eV per atom above the lowest, with another gap and another ranking of the magnetic orders. In our tests, r²SCAN's volumes for metals with moments on uranium ran from 4% too small to 7% too large.", "DFT can miss strong correlation in the 5f bands of uranium, so the real states at the Fermi level may be quite different.", "r²SCAN can give a metal moments that are too large, or that the real one lacks, and can choose the wrong order."], "caution": "The crystal's structure or ground state is in some doubt; see the notes after the results.", "structure": {"cell": {"a": 6.885, "c": 3.742}, "sites": [["U", "1a", 0, 0, 0], ["Ru", "3j", 0.533, 0.467, 0], ["Ru", "3k", 0.1974, 0.8026, 0.5], ["P", "1c", "1/3", "2/3", 0], ["P", "3k", 0.8065, 0.1935, 0.5]], "relaxed_in": "r²SCAN", "starting_structure": "a calculated one from the Alexandria database"}, "values": {"unscreened_plasma_energy_of_free_electrons_eV": 2.31, "least_unscreened_plasma_energy_over_polarisations_eV": 1.9, "polarisation_of_plasmon_and_onset": "along c", "lowest_plasmon_eV": 20.19, "interband_onset_eV": null, "reflectance_percent": {"450 nm": 53, "550 nm": 52, "633 nm": 52, "650 nm": 53}, "permittivity_at_633_nm": {"ε1": 8.5, "ε2": 24}, "interband_ε2": {"0.5 eV": 44, "0.75 eV": 34, "1 eV": 34, "1.25 eV": 36, "1.5 eV": 29, "2 eV": 24, "3 eV": 20, "5 eV": 11}, "colour_CIELAB": {"L*": 77, "a*": 1, "b*": -1, "C*": 1}, "sunlight_absorbed_by_an_opaque_piece_percent": 45, "daylight_through_a_10_nm_film_percent": 19, "width_of_hyperbolic_range_eV": 0.0, "absorption_of_a_small_sphere_in_water_um2_per_um3": {"400 to 700 nm": 9.9, "700 to 1350 nm": 3.7}, "mean_interband_ε2_from_800_to_2500_nm": 34}, "ground_state": {"method": "r²SCAN", "program": "dft", "energy_above_hull_meV_per_atom": 0, "magnetic_order": "ferromagnetic"}, "notes_on_the_results": {"notes": ["The free electrons' plasma energy is 2.31 eV (1.9 across c and 3.0 along c). The plasmon is given for light polarised along c, where the crystal conducts best. That polarisation's ε₁ first rises through zero at 0.43 eV, but with an ε₂ of 60 that is too damped to count as a plasmon. The lowest zero that is sharp, or has little loss, is the plasmon at 20.19 eV.", "For light polarised along c, the ε₂ of the transitions between bands is already over 1 at 0.3 eV, the lowest energy that is looked at, so no onset is given. A clear window, in which it stays under 1 just above the plasmon, is looked for only where the plasmon lies under 5 eV.", "At 633 nm, depending on the polarisation, it reflects 55% across c and 48% along c, a contrast of 7 points.", "The absorption of a small sphere of it in water has no strong, clear peak between 0.5 and 5 eV, but rises to 41 μm² per μm³ by 5 eV. The sphere's plasmon needs ε₁ near −3.5 and a small ε₂.", "From 7.25 eV to 7.79 eV, ε₁ is negative for one polarisation and positive for another, and that is the widest of several such stretches. But to count as hyperbolic it has to be larger in size than ε₂ in both, and no such range is 0.05 eV wide. Within that stretch it comes nearest at 7.65 eV, where ε is −0.50 + 8.1i across c and 0.58 + 8.7i along c.", "The remaining notes are on the crystal's structure and ground state.", "The ground state's moments on uranium are the spins alone, without the orbital moments that spin–orbit coupling brings. The real moments on uranium, and their order, may be quite different, and in many such metals they vanish."]}, "run_times": {"this_property": ["r²SCAN single point with independent-particle optics (11 atoms, 1,024 k-points, 90 empty bands, k·p interpolation between the k-points, spin-polarised): 36 min on 16 vCPUs (Intel Xeon)."]}}